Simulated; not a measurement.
{"formula": "Cr3Ge", "space_group": "Pm-3n", "property": "lattice thermal conductivity", "of": {"temperature_K": 600}, "method": {"name": "the phonons' Boltzmann equation with three-phonon, four-phonon and isotope scattering but none by electrons or spins, and wave-like tunnelling between branches, on forces from r²SCAN", "program": "The DFT code, phono3py 4.13 and FourPhonon 1.3, with our own scripts for the force constants", "known_error": "In our test on six metals, against the lattice's part in published calculations that have the electrons' scattering, three came within 15% and three were about 2 to 4 times too high, and four carbides and nitrides that we checked for their high values were 4 to 9 times too high."}, "notes": ["The conductivity is a mean over directions, for the perfect lattice as it is at 0 K, whether or not that survives to this temperature.", "The force constants were fitted to the forces in 62 randomly displaced supercells, without the long-range forces of Born charges, which need a gap.", "In r²SCAN the crystal has no gap, or one of under 0.1 eV. Heat that electrons carry, which is most of a good metal's, is left out, and so is their scattering of phonons. In our test, InAs, InSb and black phosphorus, whose calculated gaps are under 0.1 eV, came within 13% of their measured conductivities. Cu, TiC and θ-TaN came within 15% of the lattice's part in published calculations that have that scattering, but W was 4 times as high. Al was about 2 to 3.5 times as high as published even without it. TiN, HfN, TaC and NbC, which were checked for their high values, were 4 to 9 times as high as published lattice parts.", "The strongest bonds set the cubic forces' share, which says little of a loosely held atom.", "The carriers' medians are weighted by the heat that each mode carries, and that of the free path needn't be the product of the other two. These medians follow whichever modes still carry the heat, so more scattering can raise them.", "Branches are counted from the lowest at each wavevector.", "The phonons' mesh has 1,331 wavevectors, and a listed mode's share of the heat is that of all its equivalent wavevectors together. The modes nearest Γ also stand for the longer waves that the mesh misses, so their shares, and those of the lowest frequencies, depend on the mesh. The four-phonon rates are sampled at random, so the lifetime and share of a mode that is scattered mostly that way can be far off.", "Tunnelling between branches is in the conductivity, and is left out of the shares of the heat and of the medians. Tunnelling isn't calculated again for any figure in grains, with one isotope or without four-phonon scattering.", "The grains' walls are taken to scatter every phonon.", "The heat capacity and the diffusivity too are the vibrations' alone.", "The supercells' electrons are smeared by 0.2 eV, which weakens any anomaly that comes from the Fermi surface.", "Wavevectors q are in the reciprocal axes of the conventional cell.", "The remaining notes are on the crystal's structure and ground state.", "r²SCAN puts the magnetic metals Cr, Fe and Co too low in energy beside many of their compounds, so one that has been made can seem unstable, most of all where that element is among its competing phases.", "r²SCAN can give a metal moments that are too large, or that the real one lacks, and can choose the wrong order."], "caution": "Some of these results are doubtful; see the notes after them.", "structure": {"cell": {"a": 4.676}, "sites": [["Cr", "6c", 0.25, 0, 0.5], ["Ge", "2a", 0, 0, 0]], "relaxed_in": "r²SCAN", "starting_structure": "a calculated one from the Materials Project"}, "values": {"conductivity_W_per_m_K": 8.8, "isotopically_pure_conductivity_W_per_m_K": 9.2, "conductivity_in_100_nm_grains_W_per_m_K": 7.5, "lattice_thermal_diffusivity_mm2_per_s": 2.8, "isochoric_heat_capacity_MJ_per_m3_K": 3.17, "heat_carriers": {"median_free_path_nm": 11, "median_speed_km_per_s": 2.8, "median_lifetime_ps": 4.1, "percent_of_heat_capacity_that_carries_half_the_heat": 5.3}, "frequency_below_which_heat_is_carried_cm-1": {"50%": 134, "90%": 236}, "percent_of_heat_by_frequency_cm-1": {"0 to 50": 12, "50 to 100": 20, "100 to 150": 26, "150 to 200": 16, "200 to 250": 21, "250 to 300": 5}, "percent_of_heat_by_branch": {"1": 18, "2": 17, "3": 18, "4": 5, "5": 9, "6": 3, "7 to 24": 30}, "modes_that_carry_the_most_heat": [{"branch": 1, "at": "q = (1/11, 0, 0)", "equivalent_wavevectors": 6, "frequency_cm-1": 24, "speed_km_per_s": 3.7, "lifetime_ps": 42, "percent_of_heat": 2.3}, {"branch": 2, "at": "q = (1/11, 0, 0)", "equivalent_wavevectors": 6, "frequency_cm-1": 24, "speed_km_per_s": 3.7, "lifetime_ps": 42, "percent_of_heat": 2.3}, {"branch": 1, "at": "q = (1/11, 1/11, 0)", "equivalent_wavevectors": 12, "frequency_cm-1": 34, "speed_km_per_s": 3.7, "lifetime_ps": 21, "percent_of_heat": 2.0}, {"branch": 3, "at": "q = (2/11, 1/11, 0)", "equivalent_wavevectors": 24, "frequency_cm-1": 77, "speed_km_per_s": 5.4, "lifetime_ps": 5.2, "percent_of_heat": 1.6}, {"branch": 3, "at": "q = (1/11, 1/11, 0)", "equivalent_wavevectors": 12, "frequency_cm-1": 48, "speed_km_per_s": 5.2, "lifetime_ps": 8.4, "percent_of_heat": 1.6}, {"branch": 5, "at": "q = (4/11, 2/11, 1/11)", "equivalent_wavevectors": 48, "frequency_cm-1": 153, "speed_km_per_s": 4.3, "lifetime_ps": 3.8, "percent_of_heat": 1.5}, {"branch": 3, "at": "q = (1/11, 0, 0)", "equivalent_wavevectors": 6, "frequency_cm-1": 35, "speed_km_per_s": 5.5, "lifetime_ps": 12, "percent_of_heat": 1.4}, {"branch": 3, "at": "q = (3/11, 2/11, 1/11)", "equivalent_wavevectors": 48, "frequency_cm-1": 125, "speed_km_per_s": 4.8, "lifetime_ps": 3.1, "percent_of_heat": 1.4}], "heat_capacity_weighted_anharmonic_linewidth_percent_of_frequency": 0.79, "cubic_forces_at_classical_thermal_displacements_percent_of_harmonic": 20, "four_phonon_percent_of_heat_carrying_phonons_scattering": 20, "tunnelling_percent_of_conductivity": 5}, "ground_state": {"method": "r²SCAN", "program": "dft", "energy_above_hull_meV_per_atom": 37, "magnetic_order": "antiferromagnetic"}, "notes_on_the_results": {"notes": ["The forces are those of the antiferromagnetic state that was calculated, at 0 K. Its spins then have less symmetry than the crystal, so the fit averages the force constants over their domains, and misses the harmonic forces by 14.6%. Heat that the spins carry is left out, and so is their scattering of phonons. That scattering would lower the lattice's part, above all where the spins are disordered.", "The conductivity would be 37% higher without four-phonon scattering, and 4% lower in the relaxation-time approximation.", "Our own correction for the longest sound waves, which phono3py's mesh samples poorly, gives 5% of the conductivity.", "A separate calculation of its harmonic spectrum, by frozen waves, found no imaginary mode at its own wavevectors.", "The remaining notes are on the crystal's structure and ground state.", "In its magnetic order, a distortion strains the crystal by up to 0.8% and shifts atoms by up to 0.01 Å, which is averaged out in the structure that is given."]}, "run_times": {"this_property": ["Drawing of randomly displaced supercells: 1 s on 4 vCPUs (AMD EPYC).", "r²SCAN single point, 66 runs (spin-polarised): from 55 s (24 atoms, 48 k-points) to 27 min (40 atoms, 128 k-points) on 16 vCPUs, summing to 4.7 h.", "phono3py and FourPhonon, phonon Boltzmann transport with three-phonon scattering and randomly sampled four-phonon processes, after a fit of force constants to given forces (8 atoms, 1,331 three-phonon q-points): 72 s on 16 vCPUs (AMD EPYC).", "Together these used 76 vCPU-hours."]}}